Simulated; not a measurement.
{"material": "amorphous Si₇₃B₂₇ oxide", "family": "silicate glasses and oxynitrides", "design": {"base": "Si", "second": "B", "second_percent": 27, "third": null, "third_percent": 0, "fourth": null, "fourth_percent": 0, "nitrogen": 0}, "nominal_atomic_percent": {"B": 9.42, "O": 65.1, "Si": 25.48}, "method": "One cell of this glass, which learned potentials quenched from the melt and DFT then relaxed. One cell's values scatter about the glass's. Springs kept the hot anions from pairing. So fast a quench leaves more disorder than a real glass has, and the composition may really crystallise or unmix. VASP then calculated the cells in r²SCAN+rVV10 at one k-point, without spin. A cell counts as relaxed if no force is over 0.15 eV/Å. A learned potential proposes how the ions follow a strain or a field, and directions in which it slides are pinned. That can leave one cell's modulus a fifth too high. The moduli are Voigt's averages, an upper bound. Neighbours are counted within 1.32 times the cation's usual distance to its three nearest anions, and their means are over the cations. The mean bond length averages each kind of bond's median. The formation energy is from the elements' crystals and molecules, whose runs had their own cutoff and k-meshes, with no correction. The electrons' responses are plain r²SCAN's. The spectrum is of independent electrons on a finer mesh, with the empty bands raised by HSE06's shift. Tauc's line is fitted where α is 30,000 to 200,000 per cm, and no gap is given where it ends well below the cells' lowest transitions. The index is at 633 nm, from ε∞ in a finite field, with that spectrum's dispersion.", "check_against_measurements": {"summary": "Against measurements on dense films and bulk glasses of oxides and oxynitrides, this method's mean error, and its root-mean-square error in a change, were: density 1% low and 5% (45 cases); Young's modulus 18% low and 21% (29 cases); index 1% high and 3% (34 cases); dielectric constant κ 3% low and 37% (76 cases); Tauc gap 13% low and 23% (31 cases, and 1 with no value). Over amorphous materials of all sorts, they were 1% high and 2% for 50 bond lengths, and 1% high and 13% for 53 coordination numbers. No formation energy or thermal conductivity was compared.", "properties": {"density": {"bar": "met", "least_change_taken_as_resolved": "12%"}, "Young's modulus": {"bar": "missed, with an error in a change of 21% (23% among films), against a bar of 11% and 64% for predicting no change", "least_change_taken_as_resolved": "26%"}, "refractive index": {"bar": "missed, with an error in a change of 4.1% among films, against a bar of 3.5% and 19% for predicting no change", "least_change_taken_as_resolved": "7%"}, "dielectric constant κ": {"bar": "missed, with an error in a change of 37% (45% among films), against a bar of 15% and 90% for predicting no change", "least_change_taken_as_resolved": "45%"}, "Tauc gap": {"bar": "missed, with an error in a change of 23%, against a bar of 9% and 39% for predicting no change", "least_change_taken_as_resolved": "26%"}, "mean bond length": {"bar": "missed, with an error in a change of 2.7% among films, against a bar of 2% and 22% for predicting no change", "least_change_taken_as_resolved": "4%"}, "mean coordination number": {"bar": "missed, with an error in a change of 13% (15% among films), against a bar of 10% and 69% for predicting no change", "least_change_taken_as_resolved": "17%"}}}, "atoms_in_the_cell": {"B": 8, "O": 64, "Si": 26}, "density_g_per_cm3": 1.994, "youngs_modulus_gpa": 38.598, "mean_coordination": 3.735, "mean_bond_length_angstrom": 1.575, "formation_energy_ev_per_atom": -2.838, "static_dielectric_constant": 3.384, "refractive_index": 1.43, "tauc_gap_ev": 8.253, "bulk_modulus_gpa": 22.243, "shear_modulus_gpa": 15.939, "electronic_dielectric_constant": 2.025, "hse06_gap_between_levels_at_gamma_ev": 7.272, "failures": [], "structure_from_the_learned_potential": {"cubic_cell_side_angstrom": 11.499, "positions_angstrom": {"B": [[8.303, 1.91, 1.311], [9.201, 3.945, 5.194], [1.039, 2.05, 3.062], [7.143, 11.446, 0.054], [10.816, 9.802, 3.179], [4.932, 2.524, 3.945], [10.026, 9.964, 7.31], [4.375, 9.007, 3.736]], "O": [[11.113, 0.749, 0.823], [0.289, 10.085, 2.304], [5.586, 9.92, 9.074], [3.654, 10.385, 7.136], [10.203, 3.143, 4.764], [4.734, 2.524, 10.77], [0.148, 2.802, 2.352], [2.225, 8.277, 6.879], [9.646, 10.539, 3.418], [7.901, 6.022, 11.341], [1.737, 10.842, 0.312], [11.354, 1.165, 6.051], [7.5, 4.934, 2.22], [11.129, 10.673, 7.648], [3.36, 9.143, 4.642], [0.465, 3.641, 6.584], [6.005, 6.99, 5.32], [7.505, 2.277, 2.357], [1.604, 8.257, 11.343], [6.538, 1.273, 9.149], [6.076, 7.006, 1.584], [1.537, 5.887, 7.245], [1.528, 5.562, 11.211], [0.306, 3.123, 11.314], [9.532, 9.126, 8.259], [4.283, 1.557, 4.295], [9.467, 10.07, 6.078], [8.054, 0.782, 0.595], [7.998, 3.888, 4.547], [10.392, 5.227, 11.05], [5.638, 3.566, 3.568], [9.339, 4.804, 6.265], [5.662, 9.283, 4.138], [10.791, 8.714, 4.056], [11.299, 9.729, 10.27], [9.38, 2.69, 0.976], [5.168, 7.472, 7.746], [8.047, 3.172, 7.707], [5.61, 4.776, 0.396], [1.441, 10.539, 5.724], [6.751, 9.152, 6.682], [5.347, 3.007, 7.709], [3.708, 6.904, 0.372], [6.978, 5.567, 7.28], [3.962, 0.544, 9.333], [5.319, 8.91, 0.028], [2.72, 3.586, 7.844], [7.054, 8.151, 9.421], [4.43, 4.773, 9.428], [2.334, 9.985, 9.421], [1.578, 0.893, 2.549], [4.436, 5.231, 6.728], [9.719, 7.598, 10.323], [7.554, 10.232, 11.074], [6.791, 3.772, 9.814], [2.655, 7.044, 9.315], [0.237, 7.745, 8.586], [0.486, 4.374, 9.089], [1.799, 0.554, 7.853], [8.999, 5.473, 8.871], [1.284, 2.462, 4.338], [5.797, 0.246, 11.392], [8.09, 8.491, 4.525], [4.125, 8.583, 2.449]], "Si": [[1.371, 9.722, 10.7], [6.811, 5.703, 0.983], [8.365, 4.793, 7.56], [5.347, 4.002, 10.529], [0.699, 0.023, 6.784], [10.963, 2.353, 0.949], [7.232, 3.662, 3.157], [0.812, 11.396, 1.509], [6.15, 8.699, 8.122], [2.393, 6.912, 10.921], [0.097, 2.63, 5.424], [1.305, 4.37, 7.709], [5.221, 1.1, 10.141], [3.0, 11.116, 8.454], [4.773, 7.865, 1.139], [6.614, 8.499, 5.175], [1.688, 7.289, 8.02], [9.197, 6.076, 10.372], [4.212, 4.149, 7.921], [0.33, 4.603, 10.671], [6.732, 2.757, 8.534], [9.397, 9.415, 4.62], [6.394, 9.308, 10.404], [10.581, 8.571, 9.384], [5.644, 6.29, 6.739], [2.713, 9.575, 6.056]]}}, "structure_relaxed_by_dft": {"cubic_cell_side_angstrom": 11.53, "positions_angstrom": {"B": [[8.304, 1.901, 1.313], [9.234, 3.976, 5.234], [0.963, 2.057, 3.035], [7.124, 11.459, 0.048], [10.824, 9.844, 3.145], [4.907, 2.864, 4.365], [10.079, 9.972, 7.314], [4.374, 8.967, 3.751]], "O": [[11.123, 0.754, 0.754], [0.248, 10.137, 2.255], [5.585, 9.915, 9.09], [3.664, 10.37, 7.12], [10.218, 3.142, 4.824], [4.752, 2.529, 10.738], [0.026, 2.772, 2.345], [2.191, 8.282, 6.891], [9.658, 10.593, 3.423], [7.932, 6.026, 11.375], [1.737, 10.883, 0.28], [11.399, 1.141, 6.033], [7.519, 4.912, 2.211], [11.199, 10.666, 7.632], [3.349, 9.091, 4.649], [0.502, 3.602, 6.61], [6.055, 6.98, 5.336], [7.594, 2.278, 2.423], [1.653, 8.295, 11.346], [6.583, 1.267, 9.166], [6.097, 6.994, 1.573], [1.542, 5.876, 7.266], [1.533, 5.589, 11.215], [0.307, 3.151, 11.356], [9.579, 9.148, 8.276], [4.178, 2.206, 5.084], [9.513, 10.071, 6.081], [7.996, 0.764, 0.64], [8.033, 3.939, 4.575], [10.433, 5.254, 11.066], [5.679, 3.584, 3.593], [9.379, 4.842, 6.302], [5.648, 9.27, 4.181], [10.799, 8.745, 4.02], [11.35, 9.743, 10.28], [9.356, 2.673, 0.876], [5.175, 7.474, 7.75], [8.1, 3.189, 7.737], [5.638, 4.764, 0.379], [1.457, 10.546, 5.699], [6.78, 9.141, 6.704], [5.401, 3.019, 7.743], [3.728, 6.895, 0.352], [7.008, 5.578, 7.319], [3.994, 0.541, 9.289], [5.327, 8.907, 0.028], [2.75, 3.594, 7.889], [7.064, 8.145, 9.446], [4.487, 4.803, 9.422], [2.352, 10.021, 9.417], [1.535, 0.916, 2.503], [4.474, 5.22, 6.72], [9.741, 7.628, 10.358], [7.545, 10.243, 11.1], [6.84, 3.766, 9.845], [2.673, 7.058, 9.32], [0.235, 7.729, 8.629], [0.494, 4.365, 9.108], [1.824, 0.54, 7.825], [9.032, 5.504, 8.903], [1.237, 2.476, 4.302], [5.781, 0.227, 11.374], [8.104, 8.535, 4.514], [4.153, 8.552, 2.456]], "Si": [[1.395, 9.754, 10.698], [6.837, 5.689, 0.976], [8.404, 4.814, 7.596], [5.381, 4.01, 10.529], [0.72, 0.003, 6.764], [10.941, 2.357, 0.9], [7.272, 3.667, 3.191], [0.787, 11.44, 1.456], [6.162, 8.694, 8.143], [2.414, 6.929, 10.929], [0.096, 2.622, 5.436], [1.327, 4.354, 7.733], [5.236, 1.096, 10.122], [3.023, 11.134, 8.431], [4.79, 7.849, 1.132], [6.639, 8.5, 5.192], [1.682, 7.283, 8.037], [9.227, 6.099, 10.406], [4.248, 4.144, 7.924], [0.336, 4.62, 10.687], [6.786, 2.755, 8.559], [9.419, 9.452, 4.614], [6.396, 9.307, 10.426], [10.615, 8.582, 9.409], [5.676, 6.286, 6.756], [2.705, 9.559, 6.053]]}}, "run_times": ["melt and quench on the learned potential PET-MAD-S 1.6 (with VASP's single points, to correct its pressure) (103 atoms): 7,369 s on 4 vCPUs (AMD EPYC).", "r²SCAN+rVV10 relaxation in VASP, 6 runs (98 to 103 atoms): 267 to 592 s each on 16 vCPUs (AMD EPYC, Intel Xeon).", "r²SCAN response to a field in VASP, 4 runs (98 to 103 atoms): 655 to 1,531 s each on 16 vCPUs (AMD EPYC, Intel Xeon).", "r²SCAN response to a field in VASP (again, by damped steps, as the Born charges had missed their sum rule), 3 runs (98 to 103 atoms): 1,503 to 2,003 s each on 16 vCPUs (AMD EPYC, Intel Xeon).", "r²SCAN+rVV10 force constants in VASP, 4 runs (98 to 103 atoms): 392 to 739 s each on 16 vCPUs (AMD EPYC, Intel Xeon).", "r²SCAN+rVV10 elastic constants in VASP, 6 runs (98 to 103 atoms): 740 to 1,042 s each on 16 vCPUs (AMD EPYC, Intel Xeon).", "HSE06 levels in VASP, 4 runs (98 to 103 atoms): 130 to 225 s each on 16 vCPUs (AMD EPYC).", "r²SCAN optical spectrum in VASP, 4 runs (98 to 103 atoms): 430 to 717 s each on 16 vCPUs (AMD EPYC, Intel Xeon).", "melt and quench on the learned potential PET-MAD-S 1.6, 5 runs (98 to 103 atoms): 2,999 to 7,600 s each on 4 vCPUs (AMD EPYC, Intel Xeon)."]}